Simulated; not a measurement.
{"formula": "Cs3Mg2Br5Cl2", "space_group": "I4/mmm", "property": "electric field gradients and quadrupole couplings", "method": {"name": "r²SCAN+rVV10", "program": "dft", "known_error": "In our tests on 74 crystals, 83 quadrupole couplings of various elements lay typically 10% from the measured ones, and within 25% four times in five, though small ones can be far off."}, "notes": ["The gradients are for atoms at rest. Vzz is the tensor's principal value of largest size. A coupling is the size of eQVzz/h, for the isotope's tabulated quadrupole moment Q (Stone, IAEA, INDC(NDS)-0833, 2021). A site's number counts its element's sites in the structure's order.", "The remaining notes are on the crystal's structure and ground state.", "The gap of a halide in r²SCAN+rVV10 is typically 25 to 35% too narrow, by our tests."], "values": {"sites": {"Cs1": {"Vzz_1e21_V_per_m2": 1.0, "asymmetry": 0.0, "isotope": "133Cs", "quadrupole_coupling_size_MHz": 0.083, "highest_NQR_line_MHz": 0.018}, "Cs2": {"Vzz_1e21_V_per_m2": -2.53, "asymmetry": 0.0, "isotope": "133Cs", "quadrupole_coupling_size_MHz": 0.21, "highest_NQR_line_MHz": 0.045}, "Mg": {"Vzz_1e21_V_per_m2": -0.59, "asymmetry": 0.0, "isotope": "25Mg", "quadrupole_coupling_size_MHz": 2.86, "highest_NQR_line_MHz": 0.859}, "Br1": {"Vzz_1e21_V_per_m2": 19.6, "asymmetry": 0.0, "isotope": "79Br", "quadrupole_coupling_size_MHz": 146, "highest_NQR_line_MHz": 73.1}, "Br2": {"Vzz_1e21_V_per_m2": 18.2, "asymmetry": 0.08, "isotope": "79Br", "quadrupole_coupling_size_MHz": 136, "highest_NQR_line_MHz": 68.1}, "Cl": {"Vzz_1e21_V_per_m2": 4.93, "asymmetry": 0.0, "Vzz_axis": "along c (towards a neighbouring Mg)", "isotope": "35Cl", "quadrupole_coupling_size_MHz": 9.75, "highest_NQR_line_MHz": 4.87}}}, "structure": {"cell": {"a": 5.335, "c": 27.449}, "sites": [["Cs", "2a", 0, 0, 0], ["Cs", "4e", 0, 0, 0.1858], ["Mg", "4e", 0, 0, 0.4001], ["Br", "2b", 0, 0, 0.5], ["Br", "8g", 0, 0.5, 0.0959], ["Cl", "4e", 0, 0, 0.3109]], "relaxed_in": "r²SCAN+rVV10", "starting_structure": "a calculated one from the Alexandria database"}, "ground_state": {"method": "r²SCAN+rVV10", "program": "dft", "energy_above_hull_meV_per_atom": 39, "magnetic_order": "none"}, "notes_on_the_results": {"notes": ["By Löwdin's projections, Cl's p orbital along the axis of Vzz holds 1.84 electrons, and the two across it 1.89 each on average. These counts move charge from anions to cations, so they compare only between sites with like neighbours, and to about 0.03 electron. In our tests an imbalance of under 0.2 electron followed the gradient poorly."]}, "run_times": {"this_property": ["r²SCAN+rVV10 single point with electric field gradients (12 atoms, 100 k-points): 20 s on 4 vCPUs (Intel Xeon).", "r²SCAN+rVV10 single point (12 atoms, 100 k-points): 25 s on 4 vCPUs (Intel Xeon).", "Together these used 3.0 vCPU-minutes."]}}